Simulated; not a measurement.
{"formula": "Sr2RuCuN", "space_group": "P4/mmm", "property": "band gap", "method": {"name": "HSE06, without phonons or spin–orbit coupling", "program": "dft", "known_error": "In our tests HSE06 closed several narrow gaps, of up to 0.3 eV, and an optical one of 0.75 eV. A zero can also be false where the real crystal has a lower symmetry."}, "notes": ["The calculation keeps the crystal's symmetry, so it could miss a gap that needs orbitals or charges to order, or atoms to pair."], "values": {"band_gap_eV": 0.0}, "structure": {"cell": {"a": 5.358, "c": 3.773}, "sites": [["Sr", "2e", 0, 0.5, 0.5], ["Ru", "1a", 0, 0, 0], ["Cu", "1c", 0.5, 0.5, 0], ["N", "1b", 0, 0, 0.5]], "relaxed_in": "r²SCAN", "starting_structure": "a calculated one from the Alexandria database"}, "ground_state": {"method": "r²SCAN", "program": "dft", "energy_above_hull_meV_per_atom": 127, "band_gap_eV": 0.0, "magnetic_order": "none"}, "run_times": {"this_property": ["HSE06 single point with band energies (5 atoms, 175 k-points, bands at 10 k-points): 12 s on 16 vCPUs (AMD EPYC).", "HSE06 single point (5 atoms, 175 k-points): 30 s on 16 vCPUs (Intel Xeon).", "Together these used 11 vCPU-minutes."]}}